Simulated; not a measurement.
{"formula": "Cs2Ru(NO)(C2O4)Cl3", "space_group": "P-1", "property": "Bader charges", "method": {"name": "r²SCAN, with Bader's analysis of the density", "program": "our DFT code", "known_error": "In our tests on over 100 crystals, our DFT code's and VASP's mean charges of an element differed by 0.01 e in the median, and by about 0.3 e at most, in perchlorates, where our DFT code's match a calculation with all the electrons."}, "notes": ["Sites are numbered by element in the order of the structure's list, and are given only where an element's atoms differ by 0.05 e or more.", "A Bader charge is not an oxidation state: in a salt it's usually smaller, and in an alloy it also counts how the atoms share the space.", "Our own script averages the atoms' charges, and gives any maximum of the density on a bond between two like atoms of a non-metal or metalloid to those atoms.", "The remaining notes are on the crystal's structure and ground state.", "The gap in r²SCAN is typically 20 to 30% too narrow, by our tests."], "values": {"mean_charges_e": {"Cs": 0.91, "Ru": 1.54, "C": 1.72, "O": -1.04, "N": 0.17, "Cl": -0.59}, "charges_of_unlike_sites_e": {"O1": -1.25, "O2": -1.18, "O3": -1.23, "O4": -1.17, "O5": -0.37}, "mean_basin_volumes_Å3": {"Cs": 38.2, "Ru": 12.0, "C": 5.2, "O": 16.9, "N": 11.7, "Cl": 32.3}}, "structure": {"cell": {"a": 6.938, "b": 7.376, "c": 12.84, "alpha": 87.81, "beta": 80.33, "gamma": 67.52}, "sites": [["Cs", "2i", 0.0676, 0.1687, 0.1447], ["Cs", "2i", 0.1865, 0.6464, 0.4145], ["Ru", "2i", 0.3081, 0.1943, 0.7937], ["C", "2i", 0.3812, 0.0769, 0.3599], ["C", "2i", 0.4034, 0.9217, 0.6237], ["O", "2i", 0.2141, 0.1931, 0.4073], ["O", "2i", 0.2414, 0.0427, 0.6864], ["O", "2i", 0.3941, 0.8141, 0.5569], ["O", "2i", 0.3948, 0.9447, 0.2922], ["O", "2i", 0.4356, 0.4219, 0.9233], ["N", "2i", 0.3813, 0.3263, 0.8763], ["Cl", "2i", 0.0552, 0.6805, 0.1288], ["Cl", "2i", 0.2449, 0.4538, 0.672], ["Cl", "2i", 0.3786, 0.908, 0.8979]], "relaxed_in": "r²SCAN", "starting_structure": "a measured one from the Crystallography Open Database"}, "ground_state": {"method": "r²SCAN", "program": "our DFT code", "energy_above_hull_meV_per_atom": 107, "magnetic_order": "none"}, "notes_on_the_results": {"notes": ["The basins leave out 2% of the cell, where the density is under 0.001 electrons per bohr³."]}, "run_times": {"this_property": ["Our DFT code, r²SCAN single point with Bader charges (28 atoms, 80 k-points): 33 s on 16 vCPUs (AMD EPYC)."]}}